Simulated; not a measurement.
{"material": "amorphous Hf₆₄Ti₃₆ oxide", "family": "amorphous high-κ oxides", "design": {"base": "Hf", "second": "Ti", "second_percent": 36, "third": null, "third_percent": 0, "fourth": null, "fourth_percent": 0, "nitrogen": 0}, "nominal_atomic_percent": {"Hf": 21.33, "O": 66.67, "Ti": 12.0}, "method": "One cell of this glass, which learned potentials quenched from the melt and DFT then relaxed. One cell's values scatter about the glass's. Springs kept the hot anions from pairing. So fast a quench leaves more disorder than a real glass has, and the composition may really crystallise or unmix. VASP then calculated the cells in r²SCAN+rVV10 at one k-point, without spin. A learned potential proposes how the ions follow a strain or a field, and directions in which it slides are pinned. That can leave one cell's modulus a fifth too high. The moduli are Voigt's averages, an upper bound. Neighbours are counted within 1.32 times the cation's usual distance to its three nearest anions, and their means are over the cations. The mean bond length averages each kind of bond's median. The formation energy is from the elements' crystals and molecules, with no correction. The electrons' responses are plain r²SCAN's. The spectrum is of independent electrons on a finer mesh, with the empty bands raised by HSE06's shift. Tauc's line is fitted where α is 30,000 to 200,000 per cm, and no gap is given where it ends well below the cells' lowest transitions. The index is at 633 nm, from ε∞ in a finite field, with that spectrum's dispersion.", "check_against_measurements": {"summary": "Against measurements on dense films and bulk glasses of oxides and oxynitrides, this method's mean error, and its root-mean-square error in a change, were: density 1% low and 5% (45 cases); Young's modulus 18% low and 21% (29 cases); index 1% high and 3% (34 cases); dielectric constant κ 3% low and 37% (76 cases); Tauc gap 13% low and 23% (31 cases, and 1 with no value). Over amorphous materials of all sorts, they were 1% high and 2% for 50 bond lengths, and 1% high and 13% for 53 coordination numbers. No formation energy or thermal conductivity was compared.", "properties": {"density": {"bar": "met", "least_change_taken_as_resolved": "12%"}, "Young's modulus": {"bar": "missed, with an error in a change of 21% (23% among films), against a bar of 11% and 64% for predicting no change", "least_change_taken_as_resolved": "26%"}, "refractive index": {"bar": "missed, with an error in a change of 4.1% among films, against a bar of 3.5% and 19% for predicting no change", "least_change_taken_as_resolved": "7%"}, "dielectric constant κ": {"bar": "missed, with an error in a change of 37% (45% among films), against a bar of 15% and 90% for predicting no change", "least_change_taken_as_resolved": "57%"}, "Tauc gap": {"bar": "missed, with an error in a change of 23%, against a bar of 9% and 39% for predicting no change", "least_change_taken_as_resolved": "26%"}, "mean bond length": {"bar": "missed, with an error in a change of 2.7% among films, against a bar of 2% and 22% for predicting no change", "least_change_taken_as_resolved": "4%"}, "mean coordination number": {"bar": "missed, with an error in a change of 13% (15% among films), against a bar of 10% and 69% for predicting no change", "least_change_taken_as_resolved": "17%"}}}, "atoms_in_the_cell": {"Hf": 21, "O": 66, "Ti": 12}, "density_g_per_cm3": 7.61, "youngs_modulus_gpa": 145.525, "mean_coordination": 6.212, "mean_bond_length_angstrom": 2.059, "formation_energy_ev_per_atom": -3.582, "static_dielectric_constant": 21.875, "refractive_index": 2.191, "tauc_gap_ev": 4.359, "bulk_modulus_gpa": 116.097, "shear_modulus_gpa": 56.358, "electronic_dielectric_constant": 4.611, "hse06_gap_between_levels_at_gamma_ev": 4.411, "failures": [], "structure_from_the_learned_potential": {"cubic_cell_side_angstrom": 10.542, "positions_angstrom": {"Hf": [[6.953, 9.583, 10.095], [8.543, 6.434, 0.954], [9.569, 3.232, 6.187], [4.208, 2.689, 3.092], [7.355, 4.037, 8.432], [9.082, 3.455, 3.222], [1.639, 7.361, 3.118], [8.267, 7.4, 8.007], [1.557, 4.334, 4.538], [9.688, 2.069, 0.27], [5.895, 6.19, 3.131], [1.121, 1.298, 2.866], [9.08, 0.596, 7.978], [4.399, 2.497, 6.422], [1.606, 1.82, 8.455], [4.224, 10.082, 7.807], [9.042, 6.635, 4.192], [10.24, 5.018, 9.068], [1.307, 8.364, 8.327], [9.855, 9.34, 5.422], [1.565, 4.48, 1.074]], "O": [[2.14, 1.168, 1.112], [3.502, 4.046, 0.826], [4.157, 5.798, 7.215], [3.441, 3.651, 5.087], [1.94, 6.828, 7.099], [10.482, 0.842, 9.415], [10.265, 5.393, 0.473], [7.395, 7.556, 3.059], [2.968, 8.614, 4.358], [3.413, 8.074, 9.112], [6.32, 9.801, 4.739], [8.933, 3.441, 9.576], [3.178, 3.186, 8.019], [3.045, 0.918, 3.771], [0.13, 1.781, 7.106], [10.082, 7.409, 2.262], [1.059, 5.362, 2.863], [8.126, 9.4, 8.384], [5.231, 1.847, 1.593], [0.789, 8.971, 10.336], [7.386, 0.903, 3.266], [6.665, 6.096, 7.556], [1.378, 9.334, 2.216], [6.451, 7.781, 9.307], [5.93, 3.757, 6.851], [2.436, 6.188, 4.703], [2.247, 3.19, 2.875], [0.816, 0.002, 4.643], [1.77, 5.384, 9.266], [5.337, 10.373, 9.367], [0.082, 2.981, 1.841], [2.522, 0.083, 9.063], [6.055, 3.647, 9.885], [8.082, 2.749, 1.583], [6.56, 9.888, 1.523], [5.347, 4.309, 2.686], [2.061, 6.691, 1.063], [4.906, 6.623, 4.924], [4.916, 8.314, 7.024], [7.924, 0.873, 10.291], [8.526, 0.242, 5.97], [8.601, 7.698, 5.992], [0.011, 9.577, 7.335], [6.561, 5.919, 1.13], [8.27, 5.868, 9.509], [1.072, 4.24, 6.717], [3.732, 9.186, 0.887], [4.297, 7.018, 2.275], [5.603, 0.81, 6.791], [0.217, 2.614, 4.363], [8.088, 2.318, 7.479], [8.563, 5.273, 2.654], [0.255, 7.673, 4.637], [4.553, 6.036, 10.062], [5.412, 2.092, 4.618], [2.58, 9.116, 6.718], [2.996, 0.974, 6.63], [10.23, 7.092, 8.482], [0.891, 3.164, 9.878], [9.04, 9.404, 3.536], [8.632, 8.44, 0.454], [10.04, 0.461, 1.684], [9.896, 4.865, 4.784], [7.169, 5.55, 4.821], [9.011, 4.804, 7.343], [8.133, 2.739, 4.84]], "Ti": [[10.185, 9.125, 1.39], [5.858, 5.47, 6.053], [3.648, 7.346, 0.603], [2.278, 10.065, 0.446], [3.304, 7.412, 5.862], [6.845, 0.968, 5.231], [2.465, 5.0, 7.695], [4.947, 7.104, 8.485], [7.254, 9.476, 3.232], [2.531, 10.292, 5.091], [5.237, 4.59, 0.599], [6.899, 1.304, 1.533]]}}, "structure_relaxed_by_dft": {"cubic_cell_side_angstrom": 10.548, "positions_angstrom": {"Hf": [[6.975, 9.584, 10.089], [8.552, 6.441, 0.953], [9.569, 3.231, 6.187], [4.197, 2.696, 3.103], [7.359, 4.043, 8.44], [9.093, 3.472, 3.218], [1.626, 7.358, 3.12], [8.277, 7.395, 8.006], [1.555, 4.345, 4.544], [9.686, 2.073, 0.267], [5.902, 6.194, 3.14], [1.119, 1.313, 2.879], [9.101, 0.593, 7.977], [4.388, 2.491, 6.421], [1.614, 1.811, 8.472], [4.234, 10.085, 7.813], [9.045, 6.635, 4.201], [10.246, 5.023, 9.07], [1.314, 8.375, 8.334], [9.858, 9.348, 5.419], [1.548, 4.478, 1.084]], "O": [[2.145, 1.167, 1.126], [3.502, 4.073, 0.842], [4.163, 5.809, 7.217], [3.44, 3.644, 5.072], [1.946, 6.839, 7.1], [10.496, 0.847, 9.42], [10.269, 5.399, 0.477], [7.412, 7.552, 3.047], [2.951, 8.62, 4.36], [3.409, 8.064, 9.107], [6.339, 9.799, 4.748], [8.936, 3.453, 9.594], [3.161, 3.191, 8.008], [3.042, 0.931, 3.784], [0.144, 1.809, 7.121], [10.087, 7.415, 2.258], [1.024, 5.361, 2.875], [8.156, 9.398, 8.381], [5.237, 1.851, 1.61], [0.797, 8.978, 10.335], [7.384, 0.891, 3.274], [6.674, 6.083, 7.559], [1.381, 9.315, 2.216], [6.474, 7.782, 9.298], [5.919, 3.75, 6.871], [2.433, 6.188, 4.699], [2.236, 3.2, 2.871], [0.815, 0.003, 4.631], [1.767, 5.385, 9.274], [5.348, 10.369, 9.371], [0.073, 2.985, 1.843], [2.523, 0.067, 9.067], [6.06, 3.649, 9.898], [8.082, 2.738, 1.598], [6.572, 9.885, 1.513], [5.338, 4.317, 2.702], [2.057, 6.685, 1.076], [4.903, 6.61, 4.927], [4.919, 8.316, 7.028], [7.939, 0.869, 10.292], [8.546, 0.259, 5.97], [8.607, 7.712, 5.992], [0.032, 9.598, 7.322], [6.565, 5.913, 1.13], [8.273, 5.871, 9.509], [1.073, 4.275, 6.71], [3.738, 9.183, 0.875], [4.304, 7.02, 2.275], [5.588, 0.809, 6.785], [0.212, 2.623, 4.369], [8.102, 2.327, 7.488], [8.554, 5.284, 2.656], [0.25, 7.678, 4.635], [4.562, 6.05, 10.068], [5.413, 2.091, 4.622], [2.594, 9.119, 6.72], [2.981, 0.974, 6.645], [10.241, 7.102, 8.487], [0.888, 3.167, 9.897], [9.048, 9.403, 3.527], [8.645, 8.446, 0.445], [10.06, 0.465, 1.697], [9.885, 4.861, 4.792], [7.171, 5.563, 4.825], [9.02, 4.807, 7.351], [8.13, 2.737, 4.83]], "Ti": [[10.194, 9.127, 1.395], [5.86, 5.454, 6.057], [3.644, 7.34, 0.608], [2.283, 10.072, 0.448], [3.306, 7.416, 5.865], [6.855, 0.977, 5.221], [2.467, 5.014, 7.702], [4.957, 7.103, 8.492], [7.258, 9.473, 3.229], [2.526, 10.297, 5.095], [5.242, 4.592, 0.607], [6.899, 1.3, 1.535]]}}, "run_times": ["melt and quench on the learned potential PET-MAD-S 1.6 (with VASP's single points, to correct its pressure), 5 runs (99 to 102 atoms): 3,568 to 11,456 s each on 4 vCPUs (AMD EPYC, Intel Xeon).", "r²SCAN+rVV10 relaxation in VASP, 6 runs (99 to 102 atoms): 411 to 2,823 s each on 16 vCPUs (AMD EPYC, Intel Xeon).", "r²SCAN response to a field in VASP, 4 runs (99 to 102 atoms): 1,537 to 2,016 s each on 16 vCPUs (AMD EPYC).", "r²SCAN+rVV10 force constants in VASP, 4 runs (99 to 102 atoms): 817 to 1,241 s each on 16 vCPUs (AMD EPYC).", "r²SCAN+rVV10 elastic constants in VASP, 6 runs (99 to 102 atoms): 1,079 to 3,693 s each on 16 vCPUs (AMD EPYC, Intel Xeon).", "HSE06 levels in VASP, 4 runs (99 to 102 atoms): 197 to 320 s each on 16 vCPUs (AMD EPYC, Intel Xeon).", "r²SCAN optical spectrum in VASP, 4 runs (99 to 102 atoms): 636 to 995 s each on 16 vCPUs (AMD EPYC, Intel Xeon).", "melt and quench on the learned potential PET-MAD-S 1.6 (99 atoms): 4,744 s on 4 vCPUs (Intel Xeon)."]}